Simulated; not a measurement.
{"formula": "Dy2OS2", "space_group": "Pnma", "property": "point defect", "of": {"defect": "interstitial H"}, "method": {"name": "r²SCAN supercell at one k-point, searched from several starting structures in PBEsol, corrected for its size, and set against HSE06's band edges", "program": "VASP 6.6.1, with our DFT code for the band edges and the permittivity, and pydefect 0.10.1 for the correction", "known_error": "Hydrogen's levels were 0.07 eV from measured ones on average in eight semiconductors, though in wide gaps it came out deep where a shallow state is also seen; formation energies were 0.5 eV off for Schottky and Frenkel pairs, nearly all in halides, and a like calculation of neutral oxygen vacancies was 0.8 eV off."}, "notes": ["Charges from +1 to −1 were calculated, in a supercell of 80 atoms whose images lie 10.1 Å apart. There, at one mean-value k-point, away from Γ, VASP relaxed eleven defect structures with PBEsol, and then, with r²SCAN, the best at each charge that the defect held. A relaxation stops, often at its first step in the second functional, once it is predicted to gain under 4 meV more in the first or 8 meV in the second, and that gain is counted. One that runs out of steps may have up to 50 meV left. The size correction (after Kumagai and Oba) uses a static permittivity of 15.3 to 18.1 by axis.", "Aligned by the mean electrostatic potential, HSE06's valence-band top lies 0.41 eV below r²SCAN's, and its conduction-band bottom 0.14 eV above r²SCAN's, whose gap is 2.58 eV with the supercell's settings. The 4f electrons of Dy are held in the core, so any band edge, level or trapping that they would bring is left out. Unless it is said below, a deep level stays put while those edges move, so its depth changes by that edge's shift.", "Only its likeliest places were calculated, so a lower one may have been missed. Only the nearest neighbours are listed, so longer bonds may be left out. HSE06 often makes so wide a gap too narrow, by a few tenths of an eV or, in the widest, by over 2 eV, so levels may lie further from one edge or both than is given, and one just inside the true gap may be missed. The edges' error also passes into the formation energies of charged states, and of those with a shallow or localised carrier.", "The remaining notes are on the crystal's structure and ground state.", "Dy is calculated as trivalent, with its 4f electrons held in the core, so their moment and levels are left out. Its PAW file is pslibrary's, regenerated with an added f projector that was set by agreement with VASP.", "The gap in r²SCAN is usually too narrow, but the 4f levels that are left out, above all Pr's and Tb's, can really lie inside a wide gap, and make the real one narrower still."], "caution": "Some of these results are doubtful; see the notes after them.", "values": {"host_band_gap_eV": 3.13, "stable_charges": [1, -1], "transition_levels": [{"charges": "+1/-1", "above_valence_band_eV": 2.03, "below_conduction_band_eV": 1.1}], "formation_energy_with_fermi_level_at_valence_band_top_eV": {"+1": -0.19, "0": 2.59, "-1": 3.88}, "formation_energy_with_fermi_level_in_mid_gap_eV": 1.38, "growth_for_these_energies": {"favours_the_defect": "most", "chemical_potentials_from_elements_at_0_K_eV": {"H": -0.71}, "in_equilibrium_with": ["H₂ gas at 1000 K and 1 bar"]}}, "structure": {"cell": {"a": 15.536, "b": 3.796, "c": 6.727}, "sites": [["Dy", "4c", 0.0408, 0.25, 0.2054], ["Dy", "4c", 0.1645, 0.25, 0.7557], ["O", "4c", 0.0307, 0.25, 0.8689], ["S", "4c", 0.3187, 0.25, 0.5454], ["S", "4c", 0.4004, 0.25, 0.0133]], "relaxed_in": "r²SCAN", "starting_structure": "a measured one from the Crystallography Open Database"}, "ground_state": {"method": "r²SCAN", "program": "our DFT code", "energy_above_hull_meV_per_atom": 12, "magnetic_order_without_4f_moments": "none"}, "notes_on_the_results": {"notes": ["The level (+1/−1) takes more than one electron at once (negative U), and there the charge 0 lies 0.75 eV higher.", "At a charge of +1, it has 1 O at 0.99 Å. At a charge of −1, it has 2 Dy at 2.05 Å.", "H₂ is taken as no richer than at 1000 K and 1 bar, and all else is at 0 K. Steam and hydrogen's other gaseous compounds are counted only as solids at 0 K, so in a crystal that hydrogen reduces easily the true formation energy is higher. With the Fermi level less than 0.19 eV above the valence-band top its energy is below zero, so it would form until it had pushed the Fermi level back.", "Another form of this crystal is 3 meV per atom lower, so this one may be unstable to a distortion that this supercell can't hold."]}, "run_times": {"this_property": ["Our DFT code, r²SCAN single point (20 atoms, 24 k-points): 19 s on 4 vCPUs (Intel Xeon).", "Our DFT code, HSE06 single point (20 atoms, 24 k-points): 2.0 min on 16 vCPUs (AMD EPYC).", "Our DFT code, r²SCAN single point with band energies (20 atoms, 64 k-points, bands at 4 k-points): 28 s on 4 vCPUs (Intel Xeon).", "Our DFT code, r²SCAN DFPT Γ-point phonons, permittivity and Born charges with their ground state (20 atoms, 40 k-points, 384-point k-mesh for the field's response in a reduced basis): 12 min on 16 vCPUs (AMD EPYC).", "pydefect, finite-size charge corrections, 16 runs: 1 to 4 s each on 4 vCPUs, summing to 36 s.", "Its runs, timed or not, include those on the perfect crystal, and any on an element, but not those behind its hull of competing phases."]}}